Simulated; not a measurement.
{"material": "RhO₂ on 4H-SiC(000-1)", "family": "contacts to silicon carbide", "design": {"semiconductor": "4H-SiC", "face": "(000-1)", "contact": "RhO2"}, "name": "RhO₂ on 4H-SiC(000-1)", "semiconductor": "4H-SiC", "semiconductor_face": "(000-1)", "contact": "RhO2", "contact_structure": "relaxed from COD 1538934", "contact_space_group": "P4_2/mnm", "spin": "none, so any magnetic order is left out", "terminating_element": null, "segregated_element": null, "method": "Periodic cells of alternating semiconductor and contact, each with two interfaces and its own orientation of the contact, which takes the strain. The learned potential PET-MAD chose each cell's endings and arrangement. Our DFT code then relaxed all but the semiconductor's middle in r²SCAN (PAW, 480 eV). A barrier joins r²SCAN's Fermi level to the bulk's HSE06 band edges through the electrostatic potential in that middle, with spin–orbit coupling in the valence edge. It is the named face's, and the interface energy is the mean of that face's and the opposite one's. The interface energy is against the bulk semiconductor and the strained contact, whose strain energy is the learned potential's, at the chemical potentials given, which are in the middle of any range that is left free, and against the pure element for any added atoms. That with no reservoir has each cell at the potentials that favour it least, of those that the two crystals allow. A relaxation has settled once its forces are under 0.12 eV/Å and the next step promises under 0.03 eV, or once they are under 0.35 eV/Å and two steps have gained under 0.03 eV.", "check_against_measurements": {"summary": "This method failed its comparison with measurements on such contacts. Against 8 published barriers of cleanly laid or reacted contacts on bare 6H-SiC, it was 0.39 eV off (root mean square), and 0.18 eV too high on average. Seven more, on oxygen-covered 3C-SiC, were 0.71 eV too low. Over all 15, the difference between two contacts was 0.51 eV off, which is worse than the 0.41 eV of predicting none, and had the right sign in only 12 of 23 pairs that differ by 0.2 eV or more. Most compounds, and interface energies, are unchecked. The calculated gaps are 0.11 to 0.14 eV under the measured ones in Hara's thesis (Kyoto University). So these values are this method's, and aren't known to be a real contact's.", "properties": {}}, "notes": ["on this polar face the barrier is rough, as the potential's slope in the semiconductor's middle is followed in a straight line to the face", "every interface is clean and at 0 K; the search lets the outer 3 to 4 Å of each crystal mix, which for a reactive metal can take up most or all of the contact, as that may be only 11 Å thick", "the search is short and can miss the lowest arrangement, and the barriers have no image lowering or band bending", "the k-mesh is shifted to leave out the zone's centre, so states at a band's very edge aren't sampled; a negative barrier means that the Fermi level lies in the band, and its size is rough", "VASP supplied the band edges' small steps from the k-mesh to the true extrema, and the spin–orbit shift", "the search could add or remove outer atoms, so the element that meets the contact needn't be the one that usually ends this face"], "caution": "Some of these results are doubtful; see the notes after them.", "electron_barrier_eV": 2.44, "hole_barrier_eV": 0.7, "hse06_band_gap_eV": 3.14, "interface_energy_J_per_m2": -4.27, "interface_energy_with_no_reservoir_J_per_m2": -2.88, "values_are": "means over the cells", "cells_without_a_result": 0, "barrier_standard_error_eV": 0.27, "barrier_standard_error_is": "from the 0.27 eV by which such a contact's cells usually scatter", "chemical_potentials_against_the_elements_eV": {"Si": -0.36, "C": -0.36, "Rh": -1.43, "O": -0.71}, "cells": [{"contact_face": "(101)", "contact_strains_percent": [2.9, -2.2], "area_angstrom2": 49.2, "formula": "C54O40Rh16Si62", "electron_barrier_eV": 2.44, "hole_barrier_eV": 0.7, "interface_energy_J_per_m2": -4.27, "rough_electron_barrier_at_the_opposite_face_eV": 1.85, "k_mesh": [6, 4, 1], "largest_force_eV_per_angstrom": 0.185, "relaxation_settled": true, "thickest_mixed_layer_angstrom": 2.5, "contact_atoms": 56, "contact_atoms_over_3.6_angstrom_from_the_semiconductors": 19, "structure_from_the_learned_potential": {"lattice_angstrom": [[4.614, 2.664, 0.0], [-4.614, 7.991, 0.0], [0.132, 0.153, 36.446]], "species": ["Rh", "O", "O", "Rh", "Rh", "O", "O", "Rh", "O", "O", "Si", "Si", "O", "O", "O", "O", "O", "O", "Si", "Si", "Si", "Si", "Si", "Si", "C", "C", "C", "C", "C", "C", "Si", "Si", "Si", "Si", "Si", "Si", "C", "C", "C", "C", "C", "C", "Si", "Si", "Si", "Si", "Si", "Si", "C", "C", "C", "C", "C", "C", "Si", "Si", "Si", "Si", "Si", "Si", "C", "C", "C", "C", "C", "C", "Si", "Si", "Si", "Si", "Si", "Si", "C", "C", "C", "C", "C", "C", "Si", "Si", "Si", "Si", "Si", "Si", "C", "C", "C", "C", "C", "C", "Si", "Si", "Si", "Si", "Si", "Si", "C", "C", "C", "C", "C", "C", "Si", "Si", "Si", "Si", "Si", "Si", "C", "C", "C", "C", "C", "C", "Si", "Si", "Si", "Si", "Si", "Si", "C", "C", "C", "C", "C", "C", "Si", "Si", "Si", "O", "O", "Si", "Si", "O", "O", "O", "O", "O", "O", "Rh", "Rh", "Rh", "Rh", "Si", "O", "O", "O", "O", "O", "O", "O", "O", "Rh", "Rh", "Rh", "Rh", "O", "O", "O", "O", "O", "O", "O", "O", "Rh", "Rh", "Rh", "Rh", "O", "O", "O", "O"], "cartesian_positions_angstrom": [[-0.496, 4.749, -15.161], [0.714, 1.708, -14.784], [-2.062, 5.796, -14.819], [-3.744, 7.871, -14.266], [-1.189, 7.434, -14.165], [1.036, 6.225, -14.284], [3.219, 2.417, -14.278], [1.474, 3.262, -13.931], [-0.25, 3.965, -13.517], [0.147, 8.811, -13.554], [-1.139, 9.622, -12.789], [1.404, 6.314, -12.711], [1.924, 2.385, -12.115], [2.555, 5.253, -12.091], [-1.535, 8.178, -11.959], [1.804, 7.734, -11.962], [-0.09, 10.654, -11.97], [0.035, 5.837, -11.926], [1.584, 2.634, -10.479], [2.99, 5.31, -10.467], [-1.53, 7.997, -10.325], [1.582, 7.957, -10.348], [-0.007, 5.403, -10.362], [-4.597, 8.002, -10.328], [-0.009, 3.544, -9.957], [3.067, 3.556, -9.781], [-3.072, 8.893, -9.747], [-1.547, 6.233, -9.723], [0.028, 8.873, -9.751], [1.543, 6.207, -9.676], [-0.004, 3.546, -7.948], [3.064, 3.556, -7.888], [1.538, 0.9, -7.861], [-1.537, 6.225, -7.843], [0.013, 8.878, -7.856], [1.542, 6.21, -7.835], [-0.01, 1.787, -7.276], [-1.521, 4.437, -7.26], [1.523, 4.423, -7.263], [-1.532, 9.772, -7.255], [-3.074, 7.114, -7.233], [0.003, 7.109, -7.226], [-1.537, 9.772, -5.354], [-0.004, 1.785, -5.364], [0.001, 7.107, -5.34], [-3.076, 7.109, -5.342], [1.531, 4.431, -5.36], [-1.529, 4.437, -5.355], [-0.001, 8.884, -4.717], [1.535, 0.896, -4.726], [1.541, 6.212, -4.727], [-1.538, 6.214, -4.72], [3.076, 3.555, -4.728], [-0.001, 3.551, -4.72], [0.0, 8.879, -2.832], [1.538, 0.888, -2.832], [1.538, 6.215, -2.832], [-1.538, 6.215, -2.832], [3.076, 3.552, -2.832], [0.0, 3.552, -2.832], [-3.076, 5.327, -2.209], [-1.538, 7.991, -2.209], [-1.538, 2.664, -2.209], [0.0, 5.327, -2.209], [0.0, 0.0, -2.209], [1.538, 2.664, -2.209], [-3.076, 5.327, -0.315], [-1.538, 7.991, -0.315], [-1.538, 2.664, -0.315], [0.0, 5.327, -0.315], [0.0, 0.0, -0.315], [1.538, 2.664, -0.315], [0.0, 8.879, 0.315], [1.538, 0.888, 0.315], [1.538, 6.215, 0.315], [-1.538, 6.215, 0.315], [3.076, 3.552, 0.315], [0.0, 3.552, 0.315], [0.0, 8.879, 2.203], [1.538, 0.888, 2.203], [1.538, 6.215, 2.203], [-1.538, 6.215, 2.203], [3.076, 3.552, 2.203], [0.0, 3.552, 2.203], [-1.538, 9.767, 2.826], [0.0, 1.776, 2.826], [0.0, 7.103, 2.826], [-3.076, 7.103, 2.826], [1.538, 4.44, 2.826], [-1.538, 4.44, 2.826], [-1.538, 9.766, 4.728], [0.003, 1.775, 4.729], [-0.0, 7.102, 4.728], [-3.076, 7.105, 4.728], [1.535, 4.439, 4.729], [-1.537, 4.436, 4.729], [0.002, 8.875, 5.349], [1.54, 0.888, 5.353], [1.538, 6.214, 5.359], [-1.539, 6.209, 5.35], [3.074, 3.556, 5.345], [-0.003, 3.55, 5.365], [3.072, 3.552, 7.242], [-1.537, 6.21, 7.248], [-0.009, 8.874, 7.249], [1.537, 6.213, 7.262], [0.004, 3.549, 7.272], [-3.073, 8.877, 7.264], [4.599, 2.661, 7.83], [-1.532, 7.968, 7.846], [1.548, 2.674, 7.856], [-3.077, 5.326, 7.87], [-0.0, 5.33, 7.88], [3.071, 5.322, 7.893], [0.035, 0.039, 9.741], [-3.079, 5.334, 9.773], [-1.603, 7.987, 9.776], [1.571, 2.6, 9.784], [0.001, 5.347, 9.787], [3.069, 5.318, 9.808], [-3.082, 8.863, 10.27], [-0.053, 8.911, 10.312], [0.031, 3.542, 10.344], [-1.558, 6.2, 10.43], [3.1, 3.522, 10.439], [1.541, 6.236, 10.445], [0.077, 3.544, 12.169], [-0.145, 8.967, 12.158], [3.307, 3.421, 12.34], [0.057, 5.396, 12.377], [1.356, 8.211, 12.42], [-1.538, 6.092, 12.405], [1.427, 6.41, 12.419], [-0.181, 1.943, 12.67], [-1.093, 7.711, 12.701], [-1.526, 3.854, 12.69], [1.663, 3.705, 12.787], [1.228, 6.435, 14.121], [-1.619, 5.946, 14.134], [-0.629, 9.997, 14.194], [-1.546, 4.134, 14.817], [1.779, 3.204, 14.853], [-0.424, 7.37, 14.846], [0.265, 1.436, 14.938], [-1.24, 2.198, 15.32], [-1.878, 8.549, 15.367], [0.67, 8.902, 15.382], [0.312, 4.373, 15.462], [-1.871, 4.705, 16.641], [0.45, 0.864, 16.514], [-0.015, 6.814, 16.662], [2.314, 2.831, 16.674], [1.119, 8.315, 17.256], [3.421, 4.315, 17.357], [-2.294, 8.985, 17.256], [-0.024, 4.956, 17.332], [-0.476, 9.25, 17.972], [1.828, 5.246, 18.001], [-2.362, 7.149, 17.854], [-0.059, 3.122, 17.996], [-0.327, 5.642, 19.251], [1.972, 1.608, 19.109], [1.541, 7.723, 19.098], [3.78, 3.712, 19.194], [-2.03, 6.588, 19.713], [0.396, 2.465, 19.789], [-0.833, 9.845, 19.815], [1.626, 5.943, 19.809], [-3.607, 7.493, 20.355], [-1.191, 3.348, 20.526], [-0.877, 8.001, 20.428], [1.406, 4.067, 20.603]]}, "structure_relaxed_in_r2scan": {"lattice_angstrom": [[4.614, 2.664, 0.0], [-4.614, 7.991, 0.0], [0.105, 0.038, 36.456]], "species": ["Rh", "O", "O", "Rh", "Rh", "O", "O", "Rh", "O", "O", "Si", "Si", "O", "O", "O", "O", "O", "O", "Si", "Si", "Si", "Si", "Si", "Si", "C", "C", "C", "C", "C", "C", "Si", "Si", "Si", "Si", "Si", "Si", "C", "C", "C", "C", "C", "C", "Si", "Si", "Si", "Si", "Si", "Si", "C", "C", "C", "C", "C", "C", "Si", "Si", "Si", "Si", "Si", "Si", "C", "C", "C", "C", "C", "C", "Si", "Si", "Si", "Si", "Si", "Si", "C", "C", "C", "C", "C", "C", "Si", "Si", "Si", "Si", "Si", "Si", "C", "C", "C", "C", "C", "C", "Si", "Si", "Si", "Si", "Si", "Si", "C", "C", "C", "C", "C", "C", "Si", "Si", "Si", "Si", "Si", "Si", "C", "C", "C", "C", "C", "C", "Si", "Si", "Si", "Si", "Si", "Si", "C", "C", "C", "C", "C", "C", "Si", "Si", "Si", "O", "O", "Si", "Si", "O", "O", "O", "O", "O", "O", "Rh", "Rh", "Rh", "Rh", "Si", "O", "O", "O", "O", "O", "O", "O", "O", "Rh", "Rh", "Rh", "Rh", "O", "O", "O", "O", "O", "O", "O", "O", "Rh", "Rh", "Rh", "Rh", "O", "O", "O", "O"], "cartesian_positions_angstrom": [[-0.474, 4.756, -15.158], [0.818, 1.694, -14.836], [-2.064, 5.792, -14.783], [-3.773, 7.875, -14.23], [-1.21, 7.45, -14.141], [1.043, 6.196, -14.289], [3.242, 2.468, -14.271], [1.451, 3.248, -13.934], [-0.259, 3.931, -13.512], [0.121, 8.801, -13.545], [-1.168, 9.639, -12.778], [1.408, 6.298, -12.709], [1.92, 2.386, -12.111], [2.542, 5.229, -12.084], [-1.56, 8.178, -11.967], [1.815, 7.717, -11.972], [-0.087, 10.66, -11.982], [0.033, 5.846, -11.932], [1.58, 2.63, -10.463], [2.99, 5.303, -10.461], [-1.534, 7.989, -10.329], [1.58, 7.95, -10.355], [-0.011, 5.397, -10.368], [-4.597, 7.998, -10.333], [-0.012, 3.542, -9.96], [3.069, 3.55, -9.78], [-3.074, 8.884, -9.748], [-1.551, 6.227, -9.729], [0.028, 8.868, -9.764], [1.54, 6.202, -9.679], [-0.004, 3.546, -7.944], [3.067, 3.554, -7.887], [1.534, 0.895, -7.862], [-1.539, 6.221, -7.849], [0.014, 8.873, -7.863], [1.541, 6.206, -7.839], [-0.009, 1.787, -7.27], [-1.524, 4.435, -7.257], [1.525, 4.421, -7.259], [-1.533, 9.768, -7.257], [-3.075, 7.11, -7.235], [0.002, 7.103, -7.229], [-1.536, 9.768, -5.356], [-0.003, 1.782, -5.362], [0.0, 7.105, -5.344], [-3.076, 7.106, -5.346], [1.532, 4.428, -5.358], [-1.528, 4.436, -5.356], [-0.0, 8.881, -4.718], [1.536, 0.892, -4.726], [1.541, 6.211, -4.728], [-1.538, 6.213, -4.721], [3.077, 3.552, -4.728], [-0.0, 3.549, -4.719], [0.0, 8.879, -2.832], [1.538, 0.888, -2.832], [1.538, 6.215, -2.832], [-1.538, 6.215, -2.832], [3.076, 3.552, -2.832], [0.0, 3.552, -2.832], [-3.076, 5.327, -2.209], [-1.538, 7.991, -2.209], [-1.538, 2.664, -2.209], [0.0, 5.327, -2.209], [0.0, 0.0, -2.209], [1.538, 2.664, -2.209], [-3.076, 5.327, -0.315], [-1.538, 7.991, -0.315], [-1.538, 2.664, -0.315], [0.0, 5.327, -0.315], [0.0, 0.0, -0.315], [1.538, 2.664, -0.315], [0.0, 8.879, 0.315], [1.538, 0.888, 0.315], [1.538, 6.215, 0.315], [-1.538, 6.215, 0.315], [3.076, 3.552, 0.315], [0.0, 3.552, 0.315], [0.0, 8.879, 2.203], [1.538, 0.888, 2.203], [1.538, 6.215, 2.203], [-1.538, 6.215, 2.203], [3.076, 3.552, 2.203], [0.0, 3.552, 2.203], [-1.538, 9.767, 2.826], [0.0, 1.776, 2.826], [0.0, 7.103, 2.826], [-3.076, 7.103, 2.826], [1.538, 4.44, 2.826], [-1.538, 4.44, 2.826], [-1.54, 9.769, 4.724], [-0.001, 1.778, 4.724], [0.001, 7.102, 4.724], [-3.075, 7.104, 4.724], [1.533, 4.444, 4.725], [-1.541, 4.438, 4.724], [0.0, 8.878, 5.347], [1.538, 0.891, 5.349], [1.538, 6.217, 5.364], [-1.537, 6.211, 5.35], [3.071, 3.559, 5.341], [-0.004, 3.554, 5.359], [3.07, 3.56, 7.228], [-1.538, 6.212, 7.241], [-0.008, 8.879, 7.238], [1.534, 6.217, 7.258], [0.002, 3.554, 7.26], [-3.074, 8.884, 7.247], [4.6, 2.67, 7.826], [-1.535, 7.976, 7.846], [1.55, 2.678, 7.855], [-3.08, 5.333, 7.87], [-0.002, 5.333, 7.875], [3.071, 5.326, 7.888], [0.006, 0.025, 9.72], [-3.072, 5.334, 9.77], [-1.579, 7.976, 9.757], [1.565, 2.637, 9.766], [0.0, 5.358, 9.778], [3.079, 5.329, 9.799], [-3.084, 8.867, 10.228], [-0.05, 8.912, 10.32], [0.035, 3.556, 10.34], [-1.559, 6.215, 10.444], [3.102, 3.53, 10.437], [1.549, 6.235, 10.454], [0.085, 3.561, 12.154], [-0.127, 8.951, 12.152], [3.325, 3.426, 12.332], [0.052, 5.393, 12.374], [1.378, 8.217, 12.422], [-1.531, 6.117, 12.397], [1.442, 6.398, 12.41], [-0.136, 1.946, 12.657], [-1.101, 7.725, 12.755], [-1.519, 3.786, 12.723], [1.682, 3.72, 12.79], [1.219, 6.437, 14.114], [-1.61, 5.895, 14.127], [-0.492, 10.03, 14.127], [-1.558, 4.078, 14.812], [1.821, 3.145, 14.826], [-0.468, 7.301, 14.898], [0.297, 1.433, 14.888], [-1.251, 2.14, 15.301], [-1.995, 8.261, 15.451], [0.564, 8.839, 15.489], [0.31, 4.295, 15.475], [-1.862, 4.66, 16.629], [0.433, 0.821, 16.474], [0.02, 6.707, 16.681], [2.405, 2.695, 16.604], [1.114, 8.213, 17.291], [3.408, 4.209, 17.338], [-2.316, 8.858, 17.248], [-0.032, 4.859, 17.349], [-0.488, 9.121, 17.986], [1.805, 5.1, 18.028], [-2.416, 7.055, 17.915], [-0.118, 3.026, 18.013], [-0.34, 5.561, 19.257], [1.971, 1.569, 19.075], [1.584, 7.607, 19.1], [3.774, 3.609, 19.181], [-2.051, 6.475, 19.764], [0.378, 2.359, 19.785], [-0.856, 9.732, 19.824], [1.602, 5.832, 19.843], [-3.648, 7.368, 20.395], [-1.208, 3.239, 20.533], [-0.886, 7.886, 20.452], [1.386, 3.947, 20.608]]}}], "notes_on_the_results": {"notes": ["in its cell the two crystals have mixed, so the interface isn't abrupt: the barrier there is that of the mixed layer found, and not of the contact's own crystal and face, and the interface energy includes the heat of that reaction, as far as this thin cell and short search let it go", "the search could add or remove atoms at the chemical potentials given, as if from a reservoir, and the interface energy includes what that gained; had the two crystals been their only source, with pure elements left over, the same cells would give −2.88 J/m², or less if those elements reacted in turn"]}, "run_times": ["structure search with the learned potential PET-MAD, 2 runs (172 to 206 atoms): 659 to 741 s each on 16 vCPUs (Intel Xeon).", "r²SCAN relaxation in our DFT code (172 atoms): 638 s on 16 vCPUs (Intel Xeon).", "r²SCAN single point in our DFT code (172 atoms): 684 s on 16 vCPUs (AMD EPYC)."]}